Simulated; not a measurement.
{"formula": "CaCr6S8", "space_group": "R-3", "property": "orbital make-up of the electronic states", "method": {"name": "r²SCAN, with Löwdin's projections of the states", "program": "our DFT code", "known_error": "In our tests on 61 crystals, our DFT code and VASP agreed within 0.05 eV on a centre and 1 point on a share nine times in ten, but another choice of orbitals often changes a share by 10 to 60% of itself, and typically moves a centre by 0.1 eV, or by 0.3 for an early metal's d and 0.7 for a metal's p."}, "notes": ["Our DFT code projects the states on free atoms' orbitals, made orthogonal by Löwdin's method, and our own script averages over energy, so counts and shares are approximate.", "A shell's centre is the mean energy of the middle 80% of its filled states, over all its element's atoms, and its marks are the means around their 10% and 90% points. Its count includes its share of the bonds, so a formally empty shell has one too.", "Energies are from the Fermi level, and states are counted down to −17 eV. A shell may have gaps between its marks, so its centre is a mean and needn't be a level. Weight in a distant band can pull a mark far out, and the centre too.", "Densities of states are of both spins, and are converged to about 5%, except beside narrow peaks and in dips. Those at the Fermi level are averaged over about 0.1 eV, so beside a steep edge they take in its tail.", "The rest of the states lies in shells that aren't named, such as most elements' outer s, or in no orbital, as between the atoms. Most metals' empty p shells aren't projected on, so their neighbours' counts and shares take in part of that weight.", "The empty d shell of Ca is projected on for the shares, and not for the counts.", "The d shell of Ca is wide enough to take in part of the neighbours' states, so its weight at the Fermi level can be too high.", "The remaining notes are on the crystal's structure and ground state.", "r²SCAN can give a metal moments that are too large, or that the real one lacks, and can choose the wrong order.", "r²SCAN's large moments on Cr made several metals' volumes over 5% too large in our tests.", "r²SCAN puts the magnetic metals Cr, Fe and Co too low in energy beside many of their compounds, so this crystal's energy above the hull may be too high."], "caution": "The crystal's structure or ground state is in some doubt; see the notes after the results.", "structure": {"cell": {"a": 9.244, "c": 11.136}, "sites": [["Ca", "3a", 0, 0, 0], ["Cr", "18f", 0.0195, 0.1922, 0.3927], ["S", "6c", 0, 0, 0.2485], ["S", "18f", 0.0184, 0.3895, 0.2517]], "relaxed_in": "r²SCAN", "starting_structure": "a guess, made by putting other elements into another crystal's structure, and relaxing or resizing it with learned potentials"}, "values": {"filled_shells": {"Cr 3d": {"electrons_per_atom": 4.9, "centre_eV": -2.76, "lower_mark_eV": -5.9, "upper_mark_eV": -1.1}, "S 3p": {"electrons_per_atom": 4.8, "centre_eV": -4.1, "lower_mark_eV": -6.0, "upper_mark_eV": -1.8}}, "states_at_the_fermi_level_per_eV_per_atom": 0.086, "mean_states_per_eV_per_atom_in_ranges_from_the_fermi_level": {"−1.5 to 0 eV": 0.38, "−0.3 to 0 eV": 0.29, "0 to 0.3 eV": 0.33, "0 to 1.5 eV": 0.45}, "shares_at_the_fermi_level_percent": {"Cr 3d": 73, "S 3p": 20, "Ca 3d": 1, "the rest": 7}, "states_at_the_fermi_level_per_eV_per_atom_of_its_element": {"Ca 3d": 0.013, "Cr 3d": 0.16, "S 3p": 0.032}}, "ground_state": {"method": "r²SCAN", "program": "our DFT code", "energy_above_hull_meV_per_atom": 58, "magnetic_order": "antiferromagnetic"}, "notes_on_the_results": {"notes": ["Within 1.5 eV of the Fermi level the density of states, per eV and atom and averaged over about 0.1 eV, is highest (0.94) at −1.35 eV. It stays above half of that from −2.73 to −0.98 eV, which reaches beyond those 1.5 eV. Unaveraged, it is under 0.002, as in a gap or a very light band, from about −0.92 to −0.47 eV.", "The remaining notes are on the crystal's structure and ground state.", "In its magnetic order, a distortion strains the crystal by up to 1.1% and shifts atoms by up to 0.06 Å, which is averaged out in the structure that is given.", "The ground state's bands, in r²SCAN, touch or overlap only slightly, and that functional can close a real gap."]}, "run_times": {"this_property": ["Our DFT code, r²SCAN single point with density of states, 2 runs (30 atoms, 5×5×5 k-mesh, 9×9×9 k-mesh for the density of states, spin-polarised): 9.3 to 11 min each on 16 vCPUs (AMD EPYC).", "Of these, the runs added for the analysis of the shells (methods run: r²SCAN) used 2.9 vCPU-hours.", "Of these, the runs added for the analysis of the Fermi level (methods run: r²SCAN) used 2.5 vCPU-hours.", "A calculation may also rest on runs that weren't added for it."]}}